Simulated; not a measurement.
{"material": "amorphous As₁₃Ge₁₀Te₇₇", "family": "infrared chalcogenide glasses", "design": {"base": "Te", "second": "As", "second_percent": 13, "third": "Ge", "third_percent": 10, "fourth": null, "fourth_percent": 0}, "nominal_atomic_percent": {"As": 13.0, "Ge": 10.0, "Te": 77.0}, "method": "One cell of this glass, which learned potentials quenched from the melt and DFT then relaxed. One cell's values scatter about the glass's. The melts were cooled under a load, which was chosen to bring six trial glasses near their measured densities. So fast a quench leaves more disorder than a real glass has, and the composition may really crystallise or unmix. VASP then calculated the cells in r²SCAN+rVV10 at one k-point, without spin. A cell counts as relaxed if no force is over 0.15 eV/Å. A learned potential proposes how the ions follow a strain or a field, and directions in which it slides are pinned. That can leave one cell's modulus a fifth too high. The moduli are Voigt's averages, an upper bound. Neighbours are counted within 0.4 Å of the sum of their covalent radii but not across four-membered rings, and their means are over the atoms. The mean bond length averages each kind of bond's median. The formation energy is from the elements' crystals and molecules, whose runs had their own cutoff and k-meshes, with no correction. The electrons' responses are plain r²SCAN's. The spectrum is of independent electrons on a finer mesh, with the empty bands raised by HSE06's shift. Tauc's line is fitted where α is 100,000 to 400,000 per cm. The index is at 1550 nm, from that spectrum alone. The index leaves out the defects' absorption, below the Tauc gap or under 0.25 eV in r²SCAN. A nearly gapless cell's index can be a fifth from the others'.", "check_against_measurements": {"summary": "Against measurements on chalcogenide films and glasses, this method's mean error, and its root-mean-square error in a change, were: density 3% low and 4% (32 cases, and 1 with no value); Young's modulus 14% low and 20% (32 cases); index 7% high and 11% (18 cases); dielectric constant κ 4% high and 24% (8 cases, and 2 with no value); Tauc gap 22% low and 29% (27 cases). Over amorphous materials of all sorts, they were 1% high and 2% for 50 bond lengths, and 1% high and 13% for 53 coordination numbers. Between like materials the Tauc gap did no better than predicting no change. There were too few cases to judge dielectric constant κ. No formation energy or thermal conductivity was compared.", "properties": {"density": {"bar": "met", "least_change_taken_as_resolved": "10%"}, "Young's modulus": {"bar": "missed, with an error in a change of 20%, against a bar of 13% and 44% for predicting no change", "least_change_taken_as_resolved": "22%"}, "refractive index": {"bar": "missed, with an error in a change of 11%, against a bar of 3.5% and 22% for predicting no change", "least_change_taken_as_resolved": "13%"}, "mean bond length": {"bar": "missed, with an error in a change of 2.7% among films, against a bar of 2% and 22% for predicting no change", "least_change_taken_as_resolved": "4%"}, "mean coordination number": {"bar": "missed, with an error in a change of 13% (15% among films), against a bar of 10% and 69% for predicting no change", "least_change_taken_as_resolved": "17%"}}, "failed": {"Tauc gap, between like materials": "an error in a change of 29%, against a bar of 9% and 24% for predicting no change"}}, "atoms_in_the_cell": {"As": 14, "Ge": 10, "Te": 79}, "density_g_per_cm3": 5.473, "youngs_modulus_gpa": 19.821, "mean_coordination": 2.485, "mean_bond_length_angstrom": 2.715, "formation_energy_ev_per_atom": 0.098, "refractive_index": 4.646, "tauc_gap_ev": 0.578, "bulk_modulus_gpa": 15.404, "shear_modulus_gpa": 7.709, "hse06_gap_between_levels_at_gamma_ev": 0.946, "failures": ["It gave no response to a field. The electrons didn't reach self-consistency."], "structure_from_the_learned_potential": {"cubic_cell_side_angstrom": 15.123, "positions_angstrom": {"As": [[4.37, 12.609, 6.683], [13.53, 14.567, 1.034], [12.992, 13.288, 7.187], [2.286, 7.681, 8.156], [4.021, 7.364, 2.692], [11.971, 5.812, 7.623], [7.039, 9.403, 7.021], [10.225, 11.643, 0.868], [10.187, 9.465, 11.603], [0.229, 7.277, 5.09], [0.764, 6.009, 7.149], [2.408, 12.064, 13.901], [5.671, 9.483, 0.296], [4.798, 0.549, 4.528]], "Ge": [[6.114, 1.84, 9.711], [7.26, 6.009, 0.618], [10.046, 12.574, 9.221], [4.612, 8.328, 4.916], [8.002, 12.069, 14.916], [11.397, 10.253, 4.37], [12.574, 9.768, 14.593], [5.89, 2.885, 2.293], [8.119, 1.833, 5.895], [3.055, 5.061, 11.55]], "Te": [[4.781, 12.428, 12.697], [5.93, 11.87, 1.391], [1.157, 8.951, 0.08], [3.958, 1.183, 2.098], [6.909, 2.607, 12.089], [9.56, 6.149, 6.626], [1.955, 3.054, 14.844], [6.18, 6.952, 6.474], [6.586, 14.2, 6.7], [11.562, 0.626, 12.797], [9.698, 9.353, 6.658], [5.796, 7.809, 10.732], [11.325, 11.48, 12.823], [9.247, 3.8, 10.996], [10.109, 8.901, 0.405], [2.509, 14.23, 7.542], [13.955, 8.335, 1.861], [7.523, 9.887, 13.542], [14.042, 11.145, 3.073], [2.23, 5.447, 3.345], [13.608, 7.901, 13.012], [2.048, 14.591, 14.635], [4.677, 5.271, 9.548], [10.462, 0.231, 7.087], [12.746, 3.056, 13.898], [13.665, 8.827, 6.639], [0.915, 14.104, 4.156], [11.163, 7.967, 2.889], [0.297, 8.977, 9.254], [4.325, 10.087, 10.125], [2.712, 9.632, 2.319], [2.533, 9.349, 6.133], [9.444, 15.02, 9.794], [0.634, 12.198, 11.955], [14.287, 4.037, 2.43], [9.118, 4.783, 1.994], [12.52, 2.816, 10.592], [10.821, 0.837, 4.092], [8.396, 10.899, 10.291], [10.98, 14.699, 0.273], [6.212, 10.412, 4.709], [5.895, 3.286, 4.867], [7.676, 3.259, 8.191], [2.762, 4.73, 5.998], [13.371, 6.037, 0.028], [10.191, 3.617, 5.145], [9.879, 12.262, 6.637], [14.801, 11.444, 6.265], [1.569, 1.646, 4.826], [12.639, 12.389, 9.692], [10.163, 4.774, 13.465], [7.835, 6.466, 13.274], [5.072, 4.651, 0.621], [12.062, 9.065, 9.815], [7.024, 14.442, 3.844], [11.617, 3.115, 7.813], [1.634, 5.928, 14.904], [5.255, 14.839, 14.02], [13.38, 5.408, 4.704], [3.684, 2.497, 9.073], [12.171, 2.35, 1.567], [8.017, 14.341, 13.637], [3.885, 6.743, 13.35], [0.198, 2.664, 10.859], [7.107, 8.165, 2.096], [14.409, 2.096, 6.457], [14.184, 12.021, 0.366], [3.37, 13.712, 10.143], [0.551, 5.44, 10.873], [1.996, 9.469, 11.567], [12.923, 14.077, 3.634], [8.257, 2.236, 1.403], [11.897, 6.293, 10.202], [9.41, 11.713, 3.311], [3.632, 13.032, 4.196], [3.146, 2.555, 12.337], [6.161, 14.294, 9.786], [14.834, 14.836, 13.068], [14.461, 0.1, 8.355]]}}, "structure_relaxed_by_dft": {"cubic_cell_side_angstrom": 15.322, "positions_angstrom": {"As": [[4.053, 12.697, 6.124], [13.897, 14.269, 1.078], [13.079, 14.276, 7.811], [2.17, 7.753, 8.275], [4.002, 7.415, 2.816], [11.938, 6.249, 7.77], [6.925, 9.659, 7.038], [10.122, 11.85, 1.25], [10.371, 9.763, 11.756], [15.296, 7.338, 5.274], [0.65, 6.044, 7.302], [2.569, 11.89, 13.596], [5.916, 9.137, 0.392], [4.708, 0.644, 4.023]], "Ge": [[5.865, 1.525, 9.534], [7.976, 6.056, 0.54], [10.126, 12.907, 9.42], [4.47, 8.306, 5.098], [7.965, 11.999, 15.257], [11.221, 10.442, 4.78], [12.702, 10.241, 14.739], [6.222, 2.95, 2.012], [8.11, 1.682, 5.735], [3.121, 5.191, 11.969]], "Te": [[4.911, 12.571, 12.56], [5.718, 11.612, 1.309], [1.235, 8.787, 0.15], [4.056, 1.541, 1.572], [6.788, 2.134, 11.948], [9.525, 6.59, 6.967], [0.871, 2.689, 15.024], [6.119, 7.144, 6.771], [6.318, 14.248, 6.179], [12.257, 1.025, 12.988], [9.638, 9.641, 6.955], [6.025, 7.518, 10.864], [11.239, 11.817, 13.183], [8.94, 3.592, 10.862], [10.547, 9.251, 0.758], [2.266, 14.132, 7.391], [14.185, 8.315, 1.979], [7.547, 9.846, 13.77], [14.66, 11.434, 3.568], [2.247, 5.55, 3.434], [13.811, 8.337, 13.324], [2.313, 14.157, 15.08], [4.519, 4.911, 9.74], [10.902, 0.571, 7.885], [13.555, 3.254, 14.14], [13.565, 8.808, 6.724], [0.715, 14.657, 4.043], [11.451, 7.989, 3.216], [0.424, 9.35, 9.422], [4.631, 9.854, 10.178], [2.715, 9.701, 2.477], [2.338, 9.358, 6.184], [9.539, 0.026, 10.241], [0.727, 12.592, 11.85], [14.16, 4.496, 2.469], [9.428, 4.593, 2.153], [12.743, 3.487, 10.872], [11.847, 1.265, 4.399], [8.522, 11.209, 10.586], [11.572, 14.906, 0.033], [6.083, 10.322, 4.606], [6.039, 3.185, 4.646], [7.398, 3.051, 8.031], [2.767, 4.962, 6.118], [13.381, 6.349, 0.157], [10.305, 3.408, 5.286], [9.938, 12.709, 6.835], [14.71, 11.374, 6.377], [1.542, 1.892, 4.939], [12.728, 12.961, 10.053], [9.995, 4.04, 13.449], [9.113, 6.663, 13.584], [5.706, 4.813, 0.298], [12.22, 9.594, 9.912], [6.801, 14.542, 3.342], [11.729, 3.5, 8.165], [2.254, 6.285, 15.317], [5.302, 14.783, 14.286], [13.198, 5.555, 4.898], [3.433, 2.341, 9.076], [12.646, 2.111, 1.818], [8.064, 14.218, 13.858], [4.44, 7.069, 13.289], [0.163, 3.365, 10.593], [7.604, 8.086, 2.17], [14.805, 2.258, 6.746], [14.642, 11.821, 0.269], [3.374, 13.494, 9.912], [0.733, 6.034, 11.249], [2.262, 9.391, 11.555], [12.684, 13.456, 3.313], [8.605, 2.043, 1.499], [12.209, 6.824, 10.33], [9.073, 11.625, 3.6], [3.202, 13.474, 3.691], [2.982, 2.828, 13.219], [6.079, 14.211, 9.299], [0.34, 15.032, 13.33], [14.955, 0.483, 8.887]]}}, "run_times": ["melt and quench on a learned NEP in LAMMPS, and an anneal on PET-MAD-S 1.6, 6 runs (97 to 103 atoms): 1,032 to 1,193 s each on 4 vCPUs (AMD EPYC).", "r²SCAN+rVV10 relaxation in VASP, 6 runs (97 to 103 atoms): 824 to 4,047 s each on 16 vCPUs (AMD EPYC, Intel Xeon).", "a step, with no result, 4 runs: 77 to 9,850 s each on 16 vCPUs (AMD EPYC, Intel Xeon).", "r²SCAN+rVV10 elastic constants in VASP, 6 runs (97 to 103 atoms): 1,019 to 2,118 s each on 16 vCPUs (AMD EPYC).", "HSE06 levels in VASP, 4 runs (97 to 103 atoms): 180 to 286 s each on 16 vCPUs (AMD EPYC).", "r²SCAN optical spectrum in VASP, 4 runs (97 to 103 atoms): 369 to 1,272 s each on 16 vCPUs (AMD EPYC, Intel Xeon)."]}